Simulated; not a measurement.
{"formula": "KCmNb6Cl18", "space_group": "R3", "property": "relaxed structure and formation energy", "method": {"name": "r²SCAN+rVV10", "program": "dft", "known_error": "On compounds of Pa to Cm in our tests, with or without rVV10, it missed over 50 measured formation enthalpies by 0.07 to 0.08 eV per atom and 147 volumes by 2.2% on average."}, "notes": ["DFT took every step of the relaxation. No distortion of lower symmetry was looked for, except any that an order of spins or orbitals brings, so the crystal may be unstable against one.", "The values with spin–orbit coupling rest on a further run, with no atom moved and the spins started along c. All the others leave it out. With Pa to Cm we haven't tested the coupling's effect on the formation energy against measurement, and it can differ much between functionals and between programs.", "The hull is built from a list of measured and predicted phases of these elements, in the same method. Most of those were relaxed by a learned potential and then loosely by DFT, which in a few left the potential's cell as it was.", "In our tests the cohesive energies of 22 transition metals missed by 0.4 eV per atom on average, and a compound carries its elements' errors in proportion.", "In our tests the cohesive energies of Th to Cm missed by up to 1 eV per atom.", "The density takes Cm's mass number as 247.", "A label such as Nb1 counts that element's sites, in the structure's order.", "The formation energy is relative to bcc K, antiferromagnetic distorted double hcp Cm, bcc Nb and Cl₂ molecules.", "Our list of phases has no other structure of this formula, so none was compared.", "Nearly all the compounds of Cm from which the hull is built are copies of like elements' compounds, so a missing competing phase is likelier than usual.", "Curium has no stable isotope, so this crystal is radioactive.", "The gap of a halide in r²SCAN+rVV10 is typically 25 to 35% too narrow, by our tests.", "r²SCAN+rVV10 can choose the wrong magnetic order, or give one to a crystal that really has none."], "caution": "Some of these results are doubtful; see the notes after them.", "values": {"formation_energy_eV_per_atom": -1.833, "energy_above_hull_meV_per_atom": 0, "cohesive_energy_eV_per_atom": 4.5, "band_gap_eV": 1.2, "gap_is_direct": false, "least_direct_gap_eV": 1.21, "density_g_per_cm3": 3.89, "volume_Å3_per_atom": 24.32, "magnetic_order": "ferromagnetic", "kind_of_order_is_decided_in_this_method": false, "net_moment_μB_per_formula_unit": 7.0, "formation_energy_with_spin_orbit_eV_per_atom": -1.83, "band_gap_with_spin_orbit_eV": 1.18, "dimensions_of_bonding": 3, "is_polar": true, "nearest_neighbours_Å": {"Nb–Cl": 2.45, "Cm–Cl": 2.69, "K–Cl": 3.37}, "neighbours": {"K": "12 Cl at 3.37 to 3.55 Å [KCl₁₂ anticuboctahedron]", "Cm": "6 Cl (3 at 2.69 and 3 at 2.74 Å) [CmCl₆ octahedron]", "Nb1 and Nb2": "5 Cl at 2.45 to 2.66 Å and 4 Nb at 2.90 to 2.91 Å", "Cl1": "1 Nb at 2.64 Å and 1 Cm at 2.69 Å", "Cl2, Cl5 and Cl6": "2 Nb at 2.46 Å (72° apart) and 1 K at 3.46 to 3.55 Å", "Cl3": "2 Nb at 2.45 Å (73° apart)", "Cl4": "1 Nb at 2.66 Å, 1 Cm at 2.74 Å and 1 K at 3.37 Å"}, "lowest_mixture_of_other_formulas": [{"formula": "Nb3Cl7", "space_group": "Cmce", "share_of_atoms": 0.769, "formation_energy_eV_per_atom": -1.604, "structure_is_from": "the Materials Project"}, {"formula": "K2CmCl5", "space_group": "Pnma", "share_of_atoms": 0.154, "formation_energy_eV_per_atom": -2.519, "structure_is_by_analogy": true}, {"formula": "CmCl3", "space_group": "P6_3/m", "share_of_atoms": 0.077, "formation_energy_eV_per_atom": -2.631}], "energy_above_that_mixture_meV_per_atom": -10}, "structure": {"cell": {"a": 9.261, "c": 25.539}, "sites": [["K", "3a", 0, 0, 0.0003], ["Cm", "3a", 0, 0, 0.2775], ["Nb", "9b", 0.0364, 0.1967, 0.8253], ["Nb", "9b", 0.1742, 0.7044, 0.3993], ["Cl", "9b", 0.0371, 0.2562, 0.2183], ["Cl", "9b", 0.0441, 0.2321, 0.6688], ["Cl", "9b", 0.0593, 0.2456, 0.446], ["Cl", "9b", 0.1157, 0.7078, 0.0063], ["Cl", "9b", 0.147, 0.725, 0.7784], ["Cl", "9b", 0.145, 0.7101, 0.5558]], "relaxed_in": "r²SCAN+rVV10", "before_relaxation": {"source": "a guess, made by putting other elements into another crystal's structure, with its cell estimated from like compounds, by learned potentials and a fit to DFT's volumes", "space_group": "R3", "cell": {"a": 9.412, "c": 25.805}, "sites": [["K", "3a", 0, 0, 0], ["Cm", "3a", 0, 0, 0.278], ["Nb", "9b", 0.041, 0.1959, 0.8251], ["Nb", "9b", 0.1785, 0.7077, 0.3995], ["Cl", "9b", 0.0225, 0.2423, 0.2189], ["Cl", "9b", 0.0481, 0.2312, 0.6697], ["Cl", "9b", 0.0574, 0.2531, 0.4462], ["Cl", "9b", 0.1158, 0.698, 0.0056], ["Cl", "9b", 0.138, 0.7223, 0.7783], ["Cl", "9b", 0.1513, 0.716, 0.5551]]}}, "notes_on_the_results": {"notes": ["Through its 6 Cl, Cm shares corners with 6 Nb. Through its 5 Cl, each Nb shares corners with 1 Cm and 4 Nb (Nb–Cl–Nb 72 to 73°). That count leaves out K.", "The relaxed crystal is itself among the listed phases, one built by analogy with a form of KGdNb₆Cl₁₈.", "The magnetic order is undecided, since the lowest states are too close to rank with confidence. The spins lie 9.3 Å or more apart and hardly couple, so they would be paramagnetic at all but the lowest temperatures.", "The band gap is indirect, from the zone-boundary point k = (0, 0, 1.5) to a point near k = (0.22, −0.12, 1.06). At their nearest, the two edges' k-points lie 0.18 Å⁻¹ apart. Both edges of the gap belong to the minority spin. The least direct gap within one spin lies at the zone-boundary point k = (0, 0, 1.5). Here k is in the reciprocal axes of the conventional cell."]}, "run_times": {"relaxation_and_ground_state": ["r²SCAN+rVV10 single point, 8 runs (spin-polarised): from 35 s (26 atoms, 16 k-points, light settings) to 10 min (52 atoms, 32 k-points) on 16 vCPUs (Intel Xeon), summing to 21 min.", "r²SCAN+rVV10 relaxation (26 atoms, 16 k-points, spin-polarised, 8 steps): 7.1 min on 16 vCPUs (Intel Xeon).", "r²SCAN+rVV10 single point with band energies, 4 runs (26 atoms, spin-polarised): from 2.3 min (16 k-points, bands at 14 k-points) to 4.1 min (4×4×4 k-mesh, bands at 22 k-points) on 16 vCPUs (Intel Xeon), summing to 11 min.", "r²SCAN+rVV10+SOC single point with band energies (26 atoms, 16 k-points, bands at 14 k-points): 5.8 min on 16 vCPUs (Intel Xeon).", "Together these used 12 vCPU-hours."]}}